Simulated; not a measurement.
{"material": "amorphous SiO₂/largely crystalline HfO₂ with an oxide layer of 75% Al and 25% Eu", "family": "dipole layers between amorphous silica and largely crystalline hafnia", "design": {"dopant": "Eu", "codopant": "Al", "share": 75}, "added_cations_1e14_per_cm2": {"Al": 5.44, "Eu": 1.81}, "method": "Learned potentials made this structure. NEP89 quenched the two films, and PET-MAD relaxed them, and then, with every mass set to 25 u, melted the middle of the stack at 5000 K, held it at 3200 K for 4.5 ps, cooled it to 1400 K in 9 ps and then to 100 K, and relaxed it. r²SCAN in VASP at 420 eV (PAW, Γ point, dipole correction) then relaxed it for up to 12 steps, towards 0.12 eV/Å. Atoms tagged 0 stayed where the potentials put them, and those tagged 2 moved as one body. A threshold shift is the vacuum step of a blank, which is the same stack with a layer of HfO₂, less this stack's. The learned potential is poor for open 4f shells, so it melted Y in place of Eu, and only the DFT relaxation tells the two apart. There Eu is trivalent, with its 4f electrons held in the core, so their levels are left out of the gap. Our DFT code has no PAW file of Eu, Gd or Yb with 4f in the core, so VASP calculated these cells. The undoped ones are our DFT code's.", "check_against_measurements": "This method missed its check: for six elements, differences between mean shifts were 0.32 V off, where 0.25 was allowed and predicting no change gives 0.44. That supports a large change's direction, and not its size. The other quantities are unchecked. Measured with Al alone, in other stacks: +40 mV for each 10¹⁴/cm² (Suarez-Segovia et al., IEEE Electron Device Letters), and +0.12 V for 0.56 nm of its oxide (Zheng et al., IEEE Transactions on Electron Devices, 2022). No measured shift was compared for Eu.", "limits": "There is no silicon channel, gate metal or fixed charge, and the layer was put at the interface by hand. The potentials have no explicit long-range electrostatics. PET-MAD's energies favour large dipoles more than r²SCAN's do, so it probably exaggerates differences between layers. The slab's free faces can set its gap. The melt's height is fixed by an assumed volume for each oxide, which the added thickness mostly repeats.", "note": "This is one small glass. Its step scatters from glass to glass by 0.6 to 1.2 V, depending on the layer, so only the mean of many is a prediction. A state's shares are of its weight inside VASP's PAW spheres, and another division would give other shares.", "zero_of_the_shifts": "The blank only adds HfO₂ to HfO₂, which should shift nothing, yet its vacuum step lies 0.26 ± 0.05 V from that of the stack with no layer, for an unknown cause. So the zero of these shifts is unsure by about that much, and those from the blank were mostly more negative than the measured ones.", "threshold_shift_of_all_cells_V": {"mean": 0.061, "standard_error": 0.088, "cells": 125, "mean_from_the_stack_with_no_layer": 0.329}, "r2SCAN": {"vacuum_step_hafnia_less_silica_eV": -0.952, "slab_gap_eV": 4.056, "highest_filled_state_shares": {"O": 0.92, "Si": 0.0, "Hf": 0.07, "Eu": 0.0, "Al": 0.0}, "lowest_empty_state_shares": {"O": 0.13, "Si": 0.0, "Hf": 0.87, "Eu": 0.0, "Al": 0.0}, "threshold_shift_V": -0.723, "largest_force_left_eV_per_angstrom": 0.191, "dopants": {"Al": {"effective_coordination_number": 4.08, "oxygen_bond_angstrom": 1.782, "share_of_its_oxygens_on_Si": 0.29, "share_of_its_oxygens_on_Hf": 0.71}, "Eu": {"effective_coordination_number": 5.77, "oxygen_bond_angstrom": 2.371, "share_of_its_oxygens_on_Si": 0.21, "share_of_its_oxygens_on_Hf": 0.86}}, "Si_O_Si_bridges": 42, "oxygens_on_one_Si": 12, "O_O_bonds": 0}, "structure_from_the_learned_potentials": {"cell_angstrom": [10.5, 10.5, 29.0], "elements": "O O O Si O O O Si Si Si O O O O Si O O O O O O O O O O Si Si O O O Si Si O Si O O Si O O O Si Si Si O Si O O Si O O O O O O O O Si O Si O O Si Si O Si O Si Si O Si O O O Hf O O Hf O O Hf O O O Hf O O Hf Hf Hf O O Hf Hf O O O Hf Hf O O O O O O O Hf O Hf Hf Hf O O O O O O O Hf O O Hf O O Hf O Hf O O O Hf Hf O Hf O O O O O O O O Hf Hf O Eu Al Al O O O O Eu Al O O O O O Al Al O Al O O", "tags": "10011101101011011000001010011010111000100000101001110010001011000011011122122111111212222111221121222212211112121222111122112111111121211222212111111111111111111111", "positions_angstrom": [[9.772, 9.502, 11.87], [8.244, 7.063, 5.316], [1.873, 1.411, 7.136], [3.237, 4.198, 12.172], [0.615, 6.925, 12.455], [2.288, 6.374, 10.343], [1.326, 9.439, 7.405], [7.252, 6.274, 10.985], [9.886, 2.608, 9.807], [7.905, 9.722, 8.612], [6.789, 2.433, 12.775], [9.821, 8.393, 6.595], [6.069, 7.383, 11.087], [9.241, 7.548, 14.122], [4.308, 3.884, 6.525], [3.233, 0.363, 12.45], [5.692, 3.167, 10.355], [9.495, 9.501, 8.942], [7.973, 9.884, 5.401], [5.726, 4.216, 5.802], [7.394, 2.097, 5.669], [3.8, 10.243, 7.63], [0.412, 1.217, 12.691], [7.485, 3.846, 7.718], [7.345, 5.875, 9.417], [7.238, 3.66, 6.105], [0.405, 1.994, 6.885], [0.674, 2.97, 10.75], [6.915, 4.938, 11.88], [1.698, 5.361, 7.872], [5.466, 2.586, 16.507], [2.68, 9.256, 8.252], [3.279, 3.984, 10.568], [3.194, 9.724, 11.277], [9.152, 1.436, 10.719], [7.784, 0.582, 7.731], [1.443, 4.853, 6.341], [3.001, 4.612, 5.83], [4.683, 3.83, 12.742], [8.394, 4.509, 5.327], [8.338, 4.94, 8.576], [3.43, 1.327, 7.525], [1.965, 6.646, 8.811], [0.536, 7.417, 8.868], [6.11, 9.005, 11.055], [4.382, 4.26, 8.129], [9.14, 4.042, 9.672], [0.031, 8.687, 7.997], [7.431, 8.528, 7.573], [2.346, 9.742, 9.837], [5.455, 3.93, 17.484], [6.586, 9.609, 12.444], [0.649, 3.451, 6.248], [0.347, 5.81, 5.538], [7.083, 9.66, 9.945], [4.195, 2.248, 6.438], [9.213, 5.822, 5.853], [9.158, 5.789, 7.48], [6.042, 3.586, 11.896], [9.852, 1.128, 6.005], [5.676, 0.443, 14.6], [0.699, 2.78, 12.364], [8.248, 0.815, 6.177], [3.086, 7.684, 8.192], [8.273, 8.459, 6.158], [10.147, 2.132, 8.28], [2.122, 6.9, 11.858], [4.311, 3.348, 9.488], [3.798, 1.894, 8.997], [9.542, 0.545, 12.069], [2.765, 8.347, 12.063], [4.665, 9.546, 10.653], [9.206, 1.106, 21.408], [5.282, 9.943, 22.109], [2.082, 8.426, 17.679], [4.008, 2.8, 23.306], [5.481, 6.264, 21.796], [3.558, 9.801, 15.541], [9.508, 7.993, 20.914], [4.267, 4.386, 19.121], [10.032, 5.918, 19.52], [10.074, 8.218, 18.021], [10.278, 10.215, 19.459], [2.901, 7.826, 23.052], [8.542, 4.806, 15.064], [1.114, 4.476, 21.613], [5.375, 2.73, 21.766], [7.835, 1.064, 22.944], [0.444, 6.473, 21.596], [4.93, 6.238, 19.663], [9.656, 1.934, 15.376], [4.091, 1.006, 19.183], [2.661, 4.479, 22.915], [3.462, 9.781, 23.501], [8.989, 3.9, 21.1], [7.254, 6.959, 20.746], [0.043, 2.674, 21.873], [8.666, 0.242, 18.229], [6.081, 8.212, 22.598], [6.93, 6.051, 23.293], [3.868, 4.384, 21.27], [6.396, 4.449, 21.389], [2.732, 7.065, 15.337], [8.795, 9.585, 22.906], [1.207, 8.421, 22.143], [0.979, 6.297, 18.077], [5.164, 2.644, 19.738], [3.539, 0.967, 14.438], [9.208, 3.898, 19.107], [8.056, 7.685, 22.467], [5.348, 1.154, 17.419], [9.204, 2.733, 23.425], [2.227, 0.456, 18.666], [1.53, 2.809, 23.478], [1.632, 6.235, 23.357], [1.185, 0.818, 21.938], [3.003, 2.897, 18.493], [8.346, 7.312, 19.081], [1.864, 1.46, 15.428], [4.674, 7.918, 17.353], [10.293, 9.914, 21.344], [3.935, 7.854, 21.394], [4.282, 2.556, 15.439], [1.207, 2.316, 18.015], [6.219, 0.12, 23.684], [7.069, 5.186, 16.489], [4.598, 9.63, 19.595], [7.622, 9.237, 18.997], [6.911, 2.951, 15.783], [3.707, 7.78, 19.208], [9.312, 8.196, 16.024], [0.621, 9.365, 15.408], [7.968, 4.377, 22.791], [1.864, 6.974, 19.861], [6.498, 1.002, 21.379], [0.118, 0.553, 17.29], [0.145, 6.564, 16.22], [6.729, 2.816, 23.274], [9.36, 6.11, 22.803], [3.885, 1.004, 21.43], [4.086, 6.092, 23.315], [8.423, 2.903, 14.346], [2.761, 1.2, 23.077], [0.341, 2.556, 19.732], [5.75, 9.611, 16.434], [0.341, 0.656, 15.504], [2.256, 8.642, 15.843], [8.161, 9.92, 16.403], [2.18, 3.18, 12.891], [0.385, 4.196, 17.73], [7.798, 7.168, 16.888], [10.492, 5.677, 14.297], [0.947, 9.688, 18.238], [8.487, 0.832, 13.295], [2.805, 5.669, 12.68], [5.471, 5.902, 15.698], [10.074, 3.679, 13.149], [7.8, 5.189, 18.414], [9.604, 7.897, 12.418], [6.723, 0.614, 13.23], [8.38, 2.18, 18.449], [4.01, 6.528, 16.389], [3.083, 5.742, 17.81], [8.614, 6.886, 11.479]]}, "structure_after_r2SCAN": {"cell_angstrom": [10.5, 10.5, 29.0], "elements": "O O O Si O O O Si Si Si O O O O Si O O O O O O O O O O Si Si O O O Si Si O Si O O Si O O O Si Si Si O Si O O Si O O O O O O O O Si O Si O O Si Si O Si O Si Si O Si O O O Hf O O Hf O O Hf O O O Hf O O Hf Hf Hf O O Hf Hf O O O Hf Hf O O O O O O O Hf O Hf Hf Hf O O O O O O O Hf O O Hf O O Hf O Hf O O O Hf Hf O Hf O O O O O O O O Hf Hf O Eu Al Al O O O O Eu Al O O O O O Al Al O Al O O", "tags": "10011101101011011000001010011010111000100000101001110010001011000011011122122111111212222111221121222212211112121222111122112111111121211222212111111111111111111111", "positions_angstrom": [[9.872, 9.614, 11.776], [8.244, 7.063, 5.316], [1.873, 1.411, 7.136], [3.297, 4.234, 12.151], [0.668, 7.022, 12.264], [2.375, 6.385, 10.316], [1.326, 9.439, 7.405], [7.269, 6.336, 10.896], [9.918, 2.638, 9.794], [7.905, 9.722, 8.612], [6.881, 2.473, 12.619], [9.821, 8.393, 6.595], [6.08, 7.429, 11.09], [9.209, 7.622, 13.816], [4.308, 3.884, 6.525], [3.129, 0.475, 12.338], [5.735, 3.214, 10.277], [9.495, 9.501, 8.942], [7.973, 9.884, 5.401], [5.726, 4.216, 5.802], [7.394, 2.097, 5.669], [3.8, 10.243, 7.63], [0.393, 1.32, 12.81], [7.485, 3.846, 7.718], [7.268, 5.85, 9.352], [7.238, 3.66, 6.105], [0.405, 1.994, 6.885], [0.764, 2.9, 10.685], [7.011, 4.994, 11.819], [1.698, 5.361, 7.872], [5.39, 2.814, 16.172], [2.68, 9.256, 8.252], [3.301, 3.995, 10.552], [3.213, 9.777, 11.249], [9.163, 1.523, 10.748], [7.784, 0.582, 7.731], [1.443, 4.853, 6.341], [3.001, 4.612, 5.83], [4.772, 3.909, 12.658], [8.394, 4.509, 5.327], [8.338, 4.94, 8.576], [3.43, 1.327, 7.525], [1.965, 6.646, 8.811], [0.536, 7.417, 8.868], [6.139, 9.057, 11.084], [4.382, 4.26, 8.129], [9.187, 4.081, 9.666], [0.031, 8.687, 7.997], [7.431, 8.528, 7.573], [2.358, 9.737, 9.826], [5.385, 4.197, 17.105], [6.675, 9.654, 12.456], [0.649, 3.451, 6.248], [0.347, 5.81, 5.538], [7.098, 9.684, 9.948], [4.195, 2.248, 6.438], [9.213, 5.822, 5.853], [9.158, 5.789, 7.48], [6.116, 3.646, 11.797], [9.852, 1.128, 6.005], [5.529, 0.604, 14.428], [0.74, 2.856, 12.309], [8.248, 0.815, 6.177], [3.086, 7.684, 8.192], [8.273, 8.459, 6.158], [10.147, 2.132, 8.28], [2.21, 6.95, 11.813], [4.319, 3.349, 9.473], [3.798, 1.894, 8.997], [9.551, 0.617, 12.073], [2.884, 8.378, 12.045], [4.711, 9.647, 10.684], [9.054, 1.332, 20.916], [5.13, 10.169, 21.617], [1.835, 8.566, 17.303], [3.857, 3.026, 22.815], [5.33, 6.49, 21.304], [3.377, 9.914, 15.284], [9.34, 8.237, 20.408], [4.099, 4.576, 18.672], [9.896, 6.136, 19.08], [9.738, 8.649, 17.581], [10.112, 10.507, 19.018], [2.75, 8.052, 22.561], [8.464, 5.044, 14.772], [0.962, 4.702, 21.122], [5.224, 2.956, 21.274], [7.684, 1.29, 22.453], [0.292, 6.699, 21.104], [4.754, 6.434, 19.197], [9.738, 2.368, 15.175], [3.881, 1.248, 18.717], [2.51, 4.705, 22.424], [3.311, 10.007, 23.01], [8.835, 4.114, 20.611], [7.094, 7.21, 20.246], [-0.108, 2.901, 21.381], [8.531, 0.478, 17.765], [5.929, 8.438, 22.106], [6.778, 6.277, 22.802], [3.716, 4.61, 20.779], [6.244, 4.675, 20.898], [2.378, 7.143, 14.985], [8.644, 9.811, 22.415], [1.056, 8.647, 21.652], [0.882, 6.386, 17.693], [4.98, 2.858, 19.283], [3.488, 1.103, 14.287], [9.109, 4.085, 18.627], [7.905, 7.911, 21.976], [5.232, 1.408, 17.086], [9.053, 2.96, 22.934], [2.026, 0.66, 18.207], [1.379, 3.035, 22.987], [1.48, 6.461, 22.866], [1.034, 1.044, 21.446], [2.861, 3.066, 18.003], [8.188, 7.549, 18.598], [1.798, 1.68, 15.334], [4.433, 7.938, 16.919], [10.141, 10.14, 20.853], [3.784, 8.08, 20.903], [4.181, 2.792, 15.13], [1.086, 2.474, 17.418], [6.068, 0.347, 23.192], [6.904, 5.47, 16.049], [4.409, 9.824, 18.943], [7.303, 9.492, 18.397], [6.827, 3.156, 15.431], [3.522, 7.957, 18.757], [9.112, 8.479, 15.607], [0.482, 9.585, 14.964], [7.816, 4.603, 22.3], [1.743, 7.102, 19.455], [6.347, 1.228, 20.888], [-0.08, 0.709, 16.816], [-0.137, 6.854, 16.048], [6.578, 3.042, 22.783], [9.208, 6.336, 22.312], [3.734, 1.23, 20.939], [3.935, 6.318, 22.824], [8.402, 3.173, 14.132], [2.609, 1.426, 22.585], [0.193, 2.809, 19.209], [5.713, 9.678, 16.411], [0.246, 0.908, 15.029], [2.047, 8.794, 15.476], [8.027, 10.218, 15.917], [2.231, 3.208, 12.852], [0.3, 4.412, 17.229], [7.494, 7.506, 16.402], [10.635, 5.832, 14.182], [0.737, 9.905, 17.787], [8.526, 0.878, 13.317], [2.824, 5.696, 12.657], [5.261, 6.03, 15.194], [10.102, 3.843, 12.916], [7.75, 5.49, 17.906], [9.663, 7.964, 12.163], [6.752, 0.691, 13.223], [8.239, 2.414, 17.965], [3.792, 6.606, 15.915], [2.897, 5.827, 17.348], [8.666, 7.011, 11.176]]}, "run_times": ["melt and quench of 2 cells with the learned potential PET-MAD, 64 runs (164 atoms): 3,118 to 6,490 s each on 4 vCPUs (AMD EPYC).", "r²SCAN relaxation in VASP, 128 runs (164 atoms): 824 to 10,440 s each on 16 vCPUs (AMD EPYC, Intel Xeon).", "HSE06 single point in VASP, 4 runs (164 atoms): 1,146 to 2,116 s each on 16 vCPUs (AMD EPYC)."]}